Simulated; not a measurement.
{"material": "amorphous Ge₃₂Sn₁₄S₅₄", "nominal_atomic_percent": {"Ge": 32.0, "S": 54.0, "Sn": 14.0}, "how_its_cells_were_made": "A learned potential (a NEP) cooled 6 melts of about 100 atoms (starting temperature 1200 K) at 0.7 K/ps, under 0.3 GPa, and another, PET-MAD, annealed them. VASP, in r²SCAN+rVV10 without spin, then relaxed each glass's atoms and volume at 0 K. The melts were cooled under a load, which was chosen to bring six trial glasses near their measured densities. So fast a quench leaves more disorder than a real glass has, and the composition may really crystallise or unmix.", "cell": "Number 5 of 6. One cell's values scatter about the glass's.", "atoms_in_the_cell": {"Ge": 32, "S": 54, "Sn": 14}, "structure": {"method": "A learned potential's quench, last relaxed in r²SCAN+rVV10 by our DFT code.", "cubic_cell_side_angstrom": 13.463, "positions_angstrom": {"Ge": [[12.73, 10.69, 13.12], [4.97, 6.12, 0.69], [8.17, 6.83, 3.42], [7.85, 2.79, 8.83], [3.66, 1.11, 5.96], [9.16, 9.94, 9.29], [0.85, 9.47, 10.65], [11.4, 6.06, 2.4], [11.79, 13.03, 6.6], [9.34, 4.23, 6.1], [7.91, 13.04, 1.39], [13.19, 3.07, 2.28], [5.02, 1.14, 13.31], [11.79, 3.66, 5.66], [1.32, 6.07, 2.45], [10.95, 7.83, 11.34], [0.83, 12.19, 5.63], [12.98, 0.26, 2.13], [4.04, 3.54, 8.32], [9.06, 13.32, 9.18], [10.61, 7.34, 7.4], [0.89, 6.98, 10.01], [4.54, 9.3, 9.38], [5.56, 12.69, 3.7], [9.73, 9.49, 0.87], [0.19, 9.15, 7.12], [10.3, 0.56, 3.52], [0.84, 2.13, 8.63], [11.37, 2.0, 10.41], [8.11, 1.22, 4.85], [3.87, 6.19, 10.4], [8.57, 1.41, 12.59]], "S": [[3.75, 1.46, 1.61], [4.32, 8.24, 1.25], [0.81, 13.31, 0.21], [11.26, 9.55, 9.97], [13.16, 5.04, 0.93], [13.11, 6.88, 3.87], [1.28, 9.9, 5.18], [8.9, 7.17, 11.39], [11.24, 3.86, 3.34], [8.77, 4.87, 8.2], [4.59, 1.37, 8.16], [4.75, 4.95, 2.55], [3.16, 9.85, 11.07], [1.57, 3.9, 3.43], [5.8, 10.92, 8.45], [4.09, 4.34, 6.27], [6.45, 7.82, 4.63], [6.76, 1.16, 2.85], [7.39, 3.39, 5.31], [8.45, 8.42, 7.82], [8.11, 10.74, 11.09], [12.21, 2.9, 8.5], [2.04, 3.93, 9.3], [10.8, 11.45, 1.08], [6.76, 13.0, 5.75], [0.84, 0.34, 9.83], [5.9, 12.57, 13.39], [5.49, 4.5, 9.69], [2.87, 12.42, 6.76], [9.45, 11.57, 7.83], [9.37, 3.03, 10.8], [0.65, 10.65, 8.66], [9.65, 8.78, 3.1], [7.18, 11.21, 2.73], [5.83, 7.69, 10.29], [9.69, 6.36, 5.27], [11.97, 1.4, 5.0], [9.31, 1.4, 7.55], [0.89, 10.01, 1.39], [11.54, 9.27, 6.29], [1.39, 13.26, 3.58], [9.7, 2.57, 0.75], [7.07, 6.04, 0.11], [11.02, 13.3, 10.39], [12.59, 2.73, 12.06], [11.7, 8.37, 13.43], [10.7, 12.03, 4.67], [3.6, 1.53, 11.63], [0.47, 7.04, 7.73], [6.56, 2.73, 12.99], [3.53, 5.4, 12.62], [3.69, 8.45, 7.52], [1.37, 1.89, 6.45], [12.16, 6.15, 10.62]], "Sn": [[3.29, 13.03, 9.82], [4.18, 7.16, 3.76], [8.4, 10.61, 5.02], [1.84, 2.25, 13.45], [6.6, 12.74, 10.44], [4.58, 10.45, 6.15], [2.77, 12.16, 1.61], [10.87, 4.56, 12.72], [7.54, 3.87, 1.85], [7.38, 8.67, 12.85], [12.44, 9.51, 3.62], [1.41, 4.57, 6.06], [1.9, 7.98, 0.16], [6.44, 6.44, 7.83]]}}, "density": {"method": "The volume that VASP's r²SCAN+rVV10 gave after the learned potential's quench.", "known_error": "It was about 4% under the measured density in 32 chalcogenide glasses and films.", "g_per_cm3": 3.89}, "thermal_conductivity": {"method": "Calculated by the harmonic theory of Allen and Feldman, in r²SCAN+rVV10 without spin, by our plane-wave PAW DFT code. That relaxed the cell's atoms again at its volume, to 0.003 eV/Å, and found its force constants by perturbation theory, at 300 eV and Γ. They were interpolated to 4×4×4 wavevectors, with the long-ranged forces of the Born charges. A mode's diffusivity sums its couplings to the others by the heat flux, and we gave that sum's delta function a Gaussian's standard deviation of 0.53 meV, which is four spacings of the lower half of the modes. The modes have Bose–Einstein statistics, and the structure is frozen at every temperature. Anharmonicity, the long free paths of sound waves, any electrons' heat and a film's interfaces are left out.", "known_error": "It usually reads low, and it failed its check on changes. For about 35 chalcogenide glasses and films at room temperature, it gave a median of about 0.75 of the measured value, and 0.6 to 1.15 for eight in ten. Most bulk selenides read about 0.7, as did Ge₂Sb₂Te₅, the best-measured film, while one laboratory's films and two Te-rich glasses mostly read high. It followed the changes among bulk Ge–Ga–Se glasses, but among like tellurides it did worse than assuming none. Other temperatures are unchecked, and many such glasses soften or crystallise below 600 K.", "at_300_k_w_per_m_k": 0.241, "along_x_y_and_z_at_300_k_w_per_m_k": [0.261, 0.244, 0.218], "by_temperature_w_per_m_k": {"100 K": 0.193, "150 K": 0.218, "200 K": 0.23, "250 K": 0.237, "300 K": 0.241, "400 K": 0.245, "500 K": 0.248, "600 K": 0.249}}, "dielectric_response": {"method": "Perturbation theory in r²SCAN+rVV10 by our DFT code, on one shifted k-point, with the ions' part from the harmonic modes at Γ. One soft mode can dominate that part in a cell.", "known_error": "These weren't checked against measurements, and defect levels in a quenched cell's gap can inflate them. In 99 chalcogenide cells the electronic constant was a median 6% above that of a method in VASP, and the static one 9%. In this cell, the program warned that the k-points may be too few for this response.", "electronic_dielectric_constant": 9.48, "static_dielectric_constant": 26.8, "mean_born_charges_e": {"Ge": 2.43, "S": -2.31, "Sn": 3.35}}, "run_times": ["r²SCAN+rVV10 relaxation, perturbation theory with a field and Allen–Feldman sums in our DFT code (100 atoms): 538 s on 16 vCPUs (AMD EPYC)."]}